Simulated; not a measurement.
{"formula": "V6Mn5Ru", "space_group": "Immm", "property": "magnetocrystalline anisotropy and orbital moments", "method": {"name": "r²SCAN with spin–orbit coupling, in the projected form, by second variation, summed by tetrahedra, without the spins' canting", "program": "dft", "known_error": "On 20 ferromagnetic metals in our tests, given their measured structures and orders, it had the measured easy direction for 16 and the anisotropy constant within a factor of two for 10, but another order can reverse its sign. r²SCAN has no unique form for spins that can tilt. On 60 random magnets with small cells, in the DFT code but with smearing, older PAW data and coarser k-meshes, the spin–orbit part in its multicollinear form, which we trust less, differed from the projected form's by a median of 21%, and had the other sign for 6."}, "notes": ["The anisotropy is for 0 K, and includes the dipolar energy. We haven't tested the orbital moments against measurements.", "The remaining notes are on the crystal's structure and ground state.", "r²SCAN can give a metal moments that are too large, or that the real one lacks, and can choose the wrong order.", "r²SCAN's large moments on V made several metals' volumes over 5% too large in our tests."], "caution": "The crystal's structure or ground state is in some doubt; see the notes after the results.", "values": {"anisotropy_constant_MJ_per_m3": 0.11, "anisotropy_energy_meV_per_magnetic_atom": 0.01, "easy_axis": "c", "hard_axis": "b", "direction_is_clear_of_the_k_point_error": true, "spin_magnetisation_T": 0.06, "orbital_moments_μB": {"spins along c": {"V1": -0.031, "V2": -0.025, "Mn1": 0.014, "Mn2": 0.01, "Mn3": 0.011, "Ru": 0.034}, "spins along a": {"V1": -0.025, "V2": -0.027, "Mn1": 0.013, "Mn2": 0.01, "Mn3": 0.012, "Ru": 0.034}}}, "structure": {"cell": {"a": 4.232, "b": 5.979, "c": 12.696}, "sites": [["V", "4g", 0, 0.249, 0], ["V", "8l", 0, 0.2503, 0.3334], ["Mn", "2b", 0, 0.5, 0.5], ["Mn", "4i", 0, 0, 0.1668], ["Mn", "4j", 0.5, 0, 0.3324], ["Ru", "2c", 0.5, 0.5, 0]], "relaxed_in": "r²SCAN", "starting_structure": "a calculated one from the Alexandria database"}, "ground_state": {"method": "r²SCAN", "program": "dft", "energy_above_hull_meV_per_atom": 2, "magnetic_order": "ferrimagnetic"}, "notes_on_the_results": {"notes": ["In the calculated order, spins are opposed in all of the Mn1–V1 pairs at 2.59 Å and in all of the Mn2–V1 pairs at 2.59 Å. An element's sites are numbered as they come in the structure. The real crystal's pattern can be another.", "Spin–orbit coupling is added to the collinear state by second variation. In r²SCAN the spin moments within atomic spheres are V1 −1.86, V2 −1.94, Mn1 2.77, Mn2 2.78, Mn3 2.81, Ru 0.76 μB. The magnetic atoms are taken to be those of V1, V2, Mn1, Mn2 and Mn3.", "The easiest direction is c. Spins along a cost 0.0102 meV per magnetic atom more, and along b, the hardest, 0.0178. The barrier between the first two is K = 0.112 MJ/m³, to within about 0.014 from the k-points and how they are summed.", "In meV per magnetic atom, the energy along a less that along c is made of +0.0106 from spin–orbit coupling in second variation with smearing, −0.0003 from removing the smearing and −0.0001 from the dipolar fields between the atoms (without a sample's shape). Half the change in each element's spin–orbit energy is V +0.0004, Mn +0.0006, Ru +0.0094. That splits what two elements cause together equally between them, and would add up to the first part if second order were exact.", "Orbital moments are means over a site's atoms, projected on orthogonalised (Löwdin) atomic orbitals, in second variation, and positive where parallel to the atom's spin.", "The anisotropy field 2|K|/M would be 4.9 T and the hardness 6.49, but no field, magnetic hardness or energy product is given as a value where μ₀M is under 0.2 T.", "The dipolar part is summed over the spin density of the run without spin–orbit coupling. It leaves out each atom's field on itself, taking an atom to be all the points that lie nearest to it.", "In its projected form, r²SCAN sees the spin density only along the direction that is being tested, so a tilt of the spins away from that direction has no exchange field. Symmetry lets the spins cant when they lie along some of these directions. The projected form leaves out the energy of that canting, which can exceed the whole anisotropy, and reverse its sign.", "The finest k-mesh has 1,944 points. The directions' energies are summed on it by tetrahedra, which have no smearing but converge more slowly with the k-mesh. The density, the spin and orbital moments and the elements' shares have a Gaussian smearing of 0.1 eV. The PAW data and the cutoff, of 528 eV, are the defaults of the DFT code.", "The remaining notes are on the crystal's structure and ground state.", "The ground state leaves out spin–orbit coupling, which is strong on Ru, and can change or remove the moments, and with them the order and any gap."]}, "run_times": {"this_property": ["r²SCAN single point (12 atoms, 243 k-points, spin-polarised): 28 s on 4 vCPUs (Intel Xeon).", "NumPy and SciPy, dipolar sum over the spin density: 6 s on 4 vCPUs (Intel Xeon).", "r²SCAN single point with force-theorem magnetic anisotropy, continued from the converged state (12 atoms, 243 k-points, 1,944-point k-mesh for the non-self-consistent bands, spin-polarised): 5.9 min on 4 vCPUs (Intel Xeon).", "Together these used 26 vCPU-minutes."]}}